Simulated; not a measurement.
{"formula": "Ba2Sc2O5", "space_group": "P4/mmm", "property": "phonon spectrum", "method": {"name": "harmonic phonons by finite displacements in r²SCAN", "program": "The DFT code for the forces and phonopy 4.13 for the interpolation, with our own scripts for the force constants and sums", "known_error": "In our tests of r²SCAN on insulators without moments, the highest optical frequency at Γ, without any longitudinal shift, was typically 1.3% from the measured one (91 crystals) and the entropy at 298 K 1.2% (62), with nine in ten within about 6 and 4%, but one soft polar mode was 30% too low."}, "notes": ["The force constants are from frozen waves at 8 distinct wavevectors, on a superlattice that is at least 11 Å across.", "The LO–TO splitting is from Born charges and ε∞ found by perturbation theory with r²SCAN.", "The optical frequencies at Γ are without the shift of the longitudinal modes.", "The sums over the modes are given whether or not the crystal survives to each temperature, and leave out anharmonicity and thermal expansion.", "An instability between the calculated wavevectors could be missed, as could a weak one to a uniform strain.", "The Debye temperature is that of a Debye spectrum with the same mean frequency, and can lie far from the usual one, which rests on the sound waves.", "The dispersion's lines are in the reciprocal axes of the conventional cell, and run from Γ up to the wave that doubles the primitive cell. A point with * is interpolated, which is least sure for the lowest branches, and can make a real mode imaginary. At ζ = 0 the longitudinal modes have their shift for that direction.", "The remaining notes are on the crystal's structure and ground state.", "The gap in r²SCAN is typically 20 to 30% too narrow, by our tests."], "caution": "The crystal's structure or ground state is in some doubt; see the notes after the results.", "structure": {"cell": {"a": 4.143, "c": 8.227}, "sites": [["Ba", "1a", 0, 0, 0], ["Ba", "1b", 0, 0, 0.5], ["Sc", "2h", 0.5, 0.5, 0.2389], ["O", "1c", 0.5, 0.5, 0], ["O", "4i", 0, 0.5, 0.2791]], "relaxed_in": "r²SCAN", "starting_structure": "a calculated one from the Alexandria database"}, "values": {"has_imaginary_modes": false, "highest_frequency_cm-1": 800, "optical_frequencies_at_gamma_cm-1": [78, 86, 86, 141, 154, 154, 156, 156, 162, 221, 241, 241, 278, 286, 286, 292, 292, 323, 446, 446, 446, 446, 489, 739], "highest_longitudinal_frequency_at_gamma_cm-1": 800, "frequencies_at_zone_boundary_cm-1": {"X": [36, 81, 97, 100, 104, 131, 133, 165, 174, 190, 205, 207, 267, 270, 283, 289, 316, 333, 365, 398, 409, 416, 417, 479, 523, 599, 736], "R": [43, 69, 82, 92, 100, 105, 111, 162, 171, 205, 208, 267, 270, 274, 281, 313, 315, 319, 330, 399, 411, 415, 442, 455, 525, 591, 743], "M": [53, 54, 54, 108, 114, 114, 124, 124, 163, 192, 216, 216, 224, 289, 289, 345, 345, 375, 375, 390, 394, 401, 408, 459, 570, 657, 737], "Z": [55, 55, 67, 67, 88, 115, 135, 135, 166, 172, 172, 173, 206, 243, 243, 284, 284, 290, 292, 292, 428, 445, 445, 446, 446, 492, 800], "A": [58, 58, 63, 103, 112, 112, 120, 120, 168, 187, 222, 222, 242, 282, 282, 356, 356, 367, 367, 378, 397, 398, 420, 450, 573, 651, 742]}, "dispersion_cm-1": {"(ζ, 0, 0)": {"ζ = 0": [0, 0, 0, 78, 86, 92, 141, 154, 156, 156, 162, 171, 221, 241, 241, 278, 286, 292, 292, 323, 399, 446, 446, 446, 489, 627, 739], "ζ = 1/4*": [44, 71, 80, 89, 89, 105, 137, 164, 165, 171, 187, 225, 226, 249, 257, 296, 304, 308, 317, 357, 426, 435, 436, 464, 487, 622, 738], "ζ = 1/2": [36, 81, 97, 100, 104, 131, 133, 165, 174, 190, 205, 207, 267, 270, 283, 289, 316, 333, 365, 398, 409, 416, 417, 479, 523, 599, 736]}, "(ζ, ζ, 0)": {"ζ = 0": [0, 0, 0, 78, 86, 92, 141, 154, 156, 156, 162, 171, 221, 241, 241, 278, 286, 292, 292, 323, 399, 446, 446, 446, 489, 627, 739], "ζ = 1/4": [41, 46, 95, 96, 103, 118, 136, 143, 174, 177, 205, 230, 265, 265, 265, 294, 309, 325, 329, 384, 416, 420, 428, 457, 529, 638, 740], "ζ = 1/2": [53, 54, 54, 108, 114, 114, 124, 124, 163, 192, 216, 216, 224, 289, 289, 345, 345, 375, 375, 390, 394, 401, 408, 459, 570, 657, 737]}, "(0, 0, ζ)": {"ζ = 0": [0, 0, 0, 86, 86, 124, 141, 154, 154, 156, 156, 199, 221, 241, 241, 278, 286, 286, 292, 292, 434, 446, 446, 446, 446, 489, 800], "ζ = 1/4*": [32, 32, 55, 80, 80, 122, 141, 141, 152, 167, 167, 187, 215, 242, 242, 284, 285, 285, 292, 292, 431, 445, 445, 446, 446, 491, 800], "ζ = 1/2": [55, 55, 67, 67, 88, 115, 135, 135, 166, 172, 172, 173, 206, 243, 243, 284, 284, 290, 292, 292, 428, 445, 445, 446, 446, 492, 800]}}, "density_of_states": {"bin_width_cm-1": 40, "percent_of_modes": [1, 8, 15, 7, 7, 8, 9, 9, 7, 4, 11, 5, 1, 2, 1, 2, 1, 0, 3, 1]}, "mean_frequency_cm-1": 282, "mean_frequency_by_element_cm-1": {"Ba": 99, "Sc": 303, "O": 346}, "debye_temperature_of_the_mean_frequency_K": 540, "widest_gap_cm-1": 78, "branch_groups": [{"branches": 26, "range_cm-1": [0, 657], "kinetic_energy_percent": {"O": 54, "Ba": 23, "Sc": 23}}, {"branches": 1, "range_cm-1": [735, 800], "kinetic_energy_percent": {"O": 90, "Sc": 10}}], "zero_point_energy_meV_per_atom": 52.4, "vibrational_free_energy_meV_per_atom": {"50 K": 52, "100 K": 49, "200 K": 36, "298 K": 14, "600 K": -91, "1000 K": -288}, "vibrational_entropy_J_per_K_mol_atoms": {"50 K": 2.5, "100 K": 7.6, "200 K": 17.4, "298 K": 25.1, "600 K": 40.9, "1000 K": 53.2}, "isochoric_heat_capacity_J_per_K_mol_atoms": {"50 K": 4.7, "100 K": 10.5, "200 K": 17.7, "298 K": 20.8, "600 K": 23.7, "1000 K": 24.5}, "isochoric_specific_heat_at_298_K_J_per_g_K": 0.422, "mean_on_site_force_constant_N_per_m": {"Ba": 101, "Sc": 283, "O": 140}, "rms_displacement_along_one_axis_at_298_K_Å": {"Ba": 0.097, "Sc": 0.069, "O": 0.109}, "rms_displacement_along_one_axis_at_0_K_Å": {"Ba": 0.039, "Sc": 0.04, "O": 0.065}, "rms_displacement_by_axis_at_298_K_Å": {"Ba": {"c": 0.117, "perpendicular to c": 0.086}, "Sc": {"c": 0.065, "perpendicular to c": 0.071}, "O": {"c": 0.132, "perpendicular to c": 0.095}}}, "ground_state": {"method": "r²SCAN", "program": "dft", "energy_above_hull_meV_per_atom": 48, "magnetic_order": "none"}, "notes_on_the_results": {"notes": ["The zone's boundary is listed only where a wave doubles the cell. The softest mode there has 95% of its kinetic energy on Ba, and moves the atoms mostly along c. Ba moves furthest.", "The remaining notes are on the crystal's structure and ground state.", "Another structure of this formula, one from the Materials Project in space group Pbam, lies 29 meV per atom below the crystal."]}, "run_times": {"this_property": ["r²SCAN single point (9 atoms, 256 k-points): 13 s on 4 vCPUs (AMD EPYC).", "r²SCAN single point, 38 runs: from 7 s (9 atoms, 256 k-points) to 40 s (36 atoms, 64 k-points) on 16 vCPUs, summing to 12 min.", "r²SCAN DFPT permittivity and Born charges with their ground state (9 atoms, 100 k-points, further k-points of its own for the field's response): 24 s on 4 vCPUs (AMD EPYC).", "phonopy, phonon spectrum and thermal properties from given force constants (9 atoms): 2 s on 4 vCPUs (AMD EPYC).", "phonopy, phonon density of states from given force constants (9 atoms): 2 s on 4 vCPUs (AMD EPYC).", "phonopy, phonon dispersion from given force constants (9 atoms): 1 s on 4 vCPUs (AMD EPYC).", "Together these used 3.3 vCPU-hours."]}}